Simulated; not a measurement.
{"material": "amorphous Si₄₄Ge₁₆Se₂₆Te₁₄", "family": "selector and phase-change alloys", "design": {"base": "Si", "second": "Ge", "second_percent": 16, "third": "Se", "third_percent": 26, "fourth": "Te", "fourth_percent": 14}, "nominal_atomic_percent": {"Ge": 16.0, "Se": 26.0, "Si": 44.0, "Te": 14.0}, "method": "One cell of this glass, which learned potentials quenched from the melt and DFT then relaxed. One cell's values scatter about the glass's. The melts were cooled under a load, which was chosen to bring six trial glasses near their measured densities. So fast a quench leaves more disorder than a real glass has, and the composition may really crystallise or unmix. VASP then calculated the cells in r²SCAN+rVV10 at one k-point, without spin. A cell counts as relaxed if no force is over 0.15 eV/Å. A learned potential proposes how the ions follow a strain or a field, and directions in which it slides are pinned. That can leave one cell's modulus a fifth too high. The moduli are Voigt's averages, an upper bound. Neighbours are counted within 0.4 Å of the sum of their covalent radii but not across four-membered rings, and their means are over the atoms. The mean bond length averages each kind of bond's median. The formation energy is from the elements' crystals and molecules, whose runs had their own cutoff and k-meshes, with no correction. The electrons' responses are plain r²SCAN's. The spectrum is of independent electrons on a finer mesh, with the empty bands raised by HSE06's shift. Tauc's line is fitted where α is 100,000 to 400,000 per cm. The index is at 1550 nm, from that spectrum alone. The index leaves out the defects' absorption, below the Tauc gap or under 0.25 eV in r²SCAN. A nearly gapless cell's index can be a fifth from the others'.", "check_against_measurements": {"summary": "Against measurements on chalcogenide films and glasses, this method's mean error, and its root-mean-square error in a change, were: density 3% low and 4% (32 cases, and 1 with no value); Young's modulus 14% low and 20% (32 cases); index 7% high and 11% (18 cases); dielectric constant κ 4% high and 24% (8 cases, and 2 with no value); Tauc gap 22% low and 29% (27 cases). Over amorphous materials of all sorts, they were 1% high and 2% for 50 bond lengths, and 1% high and 13% for 53 coordination numbers. Between like materials the Tauc gap did no better than predicting no change. There were too few cases to judge dielectric constant κ. No formation energy or thermal conductivity was compared.", "properties": {"density": {"bar": "met", "least_change_taken_as_resolved": "10%"}, "Young's modulus": {"bar": "missed, with an error in a change of 20%, against a bar of 13% and 44% for predicting no change", "least_change_taken_as_resolved": "22%"}, "refractive index": {"bar": "missed, with an error in a change of 11%, against a bar of 3.5% and 22% for predicting no change", "least_change_taken_as_resolved": "13%"}, "mean bond length": {"bar": "missed, with an error in a change of 2.7% among films, against a bar of 2% and 22% for predicting no change", "least_change_taken_as_resolved": "4%"}, "mean coordination number": {"bar": "missed, with an error in a change of 13% (15% among films), against a bar of 10% and 69% for predicting no change", "least_change_taken_as_resolved": "17%"}}, "failed": {"Tauc gap, between like materials": "an error in a change of 29%, against a bar of 9% and 24% for predicting no change"}}, "atoms_in_the_cell": {"Ge": 16, "Se": 26, "Si": 44, "Te": 14}, "density_g_per_cm3": 3.906, "youngs_modulus_gpa": 46.47, "mean_coordination": 3.2, "mean_bond_length_angstrom": 2.421, "formation_energy_ev_per_atom": -0.042, "bulk_modulus_gpa": 30.052, "shear_modulus_gpa": 18.703, "failures": [], "structure_from_the_learned_potential": {"cubic_cell_side_angstrom": 13.863, "positions_angstrom": {"Ge": [[5.289, 13.75, 4.613], [12.429, 7.159, 9.352], [6.7, 1.38, 12.085], [2.899, 3.217, 12.865], [3.634, 6.314, 9.304], [1.156, 2.835, 2.137], [11.903, 5.168, 5.589], [0.219, 8.375, 7.806], [10.787, 11.415, 1.82], [3.385, 5.442, 0.07], [11.521, 4.996, 2.239], [12.543, 11.426, 6.199], [13.785, 4.87, 1.316], [8.595, 5.645, 4.331], [5.278, 5.063, 5.815], [4.996, 3.206, 11.455]], "Se": [[3.092, 0.639, 4.443], [1.968, 6.796, 12.596], [3.585, 11.256, 7.841], [1.152, 11.225, 0.566], [13.777, 8.36, 2.976], [8.701, 11.355, 10.005], [10.627, 1.762, 3.445], [1.839, 8.632, 9.787], [0.643, 12.891, 6.218], [10.207, 13.819, 12.666], [12.603, 11.461, 9.256], [13.028, 8.717, 12.71], [12.544, 11.943, 3.394], [1.03, 13.544, 11.777], [6.717, 11.979, 0.296], [3.815, 13.658, 0.706], [6.013, 0.39, 6.909], [6.534, 1.262, 3.092], [2.639, 0.926, 8.536], [8.522, 5.81, 10.993], [10.391, 8.839, 5.783], [3.759, 9.232, 0.439], [9.067, 12.762, 2.787], [4.257, 9.698, 4.104], [0.626, 3.256, 12.042], [10.3, 8.351, 9.201]], "Si": [[4.153, 11.247, 11.685], [10.792, 3.043, 5.379], [5.848, 11.401, 4.157], [6.781, 7.729, 1.681], [9.705, 5.138, 0.672], [11.465, 12.064, 13.438], [9.532, 8.707, 13.355], [10.05, 6.504, 12.626], [8.251, 9.109, 5.082], [5.503, 5.132, 12.849], [10.682, 6.89, 4.544], [9.575, 13.424, 10.485], [13.67, 12.827, 13.585], [1.189, 6.21, 6.921], [4.26, 4.406, 3.727], [12.314, 6.681, 11.796], [7.377, 11.309, 2.372], [0.196, 5.374, 12.839], [5.089, 2.831, 2.177], [3.227, 6.165, 2.448], [3.172, 1.98, 1.012], [11.164, 10.017, 12.334], [7.796, 5.671, 2.021], [4.561, 8.181, 2.331], [6.658, 6.882, 11.794], [11.875, 1.496, 6.714], [0.348, 5.181, 4.988], [8.183, 9.179, 2.76], [11.377, 13.385, 9.036], [10.758, 10.323, 10.108], [5.579, 10.198, 13.271], [7.189, 8.511, 13.346], [3.715, 9.924, 9.745], [2.572, 12.426, 13.064], [11.701, 7.407, 2.533], [10.241, 9.053, 1.716], [3.318, 2.947, 7.636], [3.152, 2.822, 5.2], [6.591, 4.078, 0.824], [0.929, 2.926, 4.612], [12.481, 0.395, 3.405], [0.912, 6.289, 2.956], [4.423, 13.372, 8.315], [13.655, 0.955, 5.338]], "Te": [[8.398, 3.485, 5.821], [11.413, 5.073, 8.192], [5.807, 8.238, 9.665], [8.243, 1.574, 9.867], [1.37, 4.298, 8.592], [5.608, 13.029, 10.558], [7.22, 7.006, 6.09], [8.671, 2.823, 0.117], [12.602, 1.681, 9.112], [5.358, 3.946, 8.85], [10.38, 13.282, 6.671], [3.572, 7.049, 6.602], [7.274, 11.072, 6.233], [13.167, 1.152, 1.056]]}}, "structure_relaxed_by_dft": {"cubic_cell_side_angstrom": 13.841, "positions_angstrom": {"Ge": [[5.225, 13.71, 4.606], [12.358, 7.145, 9.345], [6.658, 1.252, 12.068], [2.972, 3.211, 12.937], [3.566, 6.573, 9.502], [1.126, 2.813, 2.093], [11.891, 5.195, 5.527], [0.117, 8.354, 7.719], [10.79, 11.372, 1.787], [3.524, 5.459, 0.058], [11.616, 4.967, 2.289], [12.504, 11.428, 6.204], [0.005, 4.906, 1.229], [8.544, 5.703, 4.364], [5.277, 5.145, 5.923], [5.022, 3.114, 11.482]], "Se": [[3.057, 0.72, 4.429], [2.139, 6.761, 12.436], [3.255, 11.472, 7.684], [1.189, 11.327, 0.722], [13.755, 8.36, 2.948], [8.637, 11.323, 9.986], [10.451, 1.697, 3.584], [1.755, 8.667, 9.667], [0.591, 12.953, 6.194], [10.15, 13.727, 12.677], [12.569, 11.375, 9.237], [13.077, 8.731, 12.667], [12.494, 11.981, 3.42], [1.069, 13.552, 11.835], [6.756, 11.79, 0.109], [3.988, 13.65, 0.686], [5.926, 0.436, 6.885], [6.552, 1.224, 3.135], [2.583, 1.055, 8.569], [8.806, 5.487, 11.03], [10.357, 8.905, 5.802], [3.753, 9.217, 0.408], [9.014, 12.73, 2.636], [4.27, 9.642, 4.074], [0.722, 3.194, 12.023], [10.153, 8.256, 9.269]], "Si": [[4.05, 11.19, 11.596], [10.728, 3.084, 5.426], [5.805, 11.388, 4.059], [6.807, 7.684, 1.598], [9.765, 5.068, 0.749], [11.486, 11.995, 13.376], [9.526, 8.586, 13.291], [10.157, 6.374, 12.657], [8.213, 9.15, 5.053], [5.688, 4.978, 12.898], [10.63, 6.961, 4.568], [9.547, 13.375, 10.491], [13.658, 12.843, 13.61], [1.174, 6.224, 6.883], [4.311, 4.452, 3.781], [12.389, 6.665, 11.789], [7.322, 11.269, 2.246], [0.344, 5.36, 12.734], [5.092, 2.794, 2.287], [3.274, 6.163, 2.431], [3.19, 1.928, 1.096], [11.151, 9.938, 12.29], [7.809, 5.627, 2.039], [4.611, 8.17, 2.272], [6.818, 6.551, 11.608], [11.834, 1.551, 6.765], [0.355, 5.221, 4.931], [8.159, 9.159, 2.728], [11.358, 13.319, 9.061], [10.674, 10.251, 10.079], [5.563, 9.999, 13.037], [7.183, 8.268, 13.166], [3.616, 10.06, 9.519], [2.637, 12.407, 13.108], [11.667, 7.395, 2.546], [10.217, 9.014, 1.67], [3.303, 3.048, 7.675], [3.147, 2.896, 5.239], [6.64, 3.938, 0.93], [0.929, 2.969, 4.575], [12.375, 0.452, 3.419], [0.957, 6.304, 2.912], [4.289, 13.416, 8.262], [13.586, 1.039, 5.318]], "Te": [[8.341, 3.566, 5.91], [11.422, 5.03, 8.164], [5.582, 8.423, 9.832], [8.233, 1.554, 9.872], [1.213, 4.27, 8.483], [5.536, 12.955, 10.479], [7.21, 7.079, 6.168], [8.75, 2.732, 0.242], [12.578, 1.641, 9.166], [5.341, 4.006, 8.924], [10.363, 13.303, 6.687], [3.526, 7.106, 6.64], [7.234, 11.16, 6.145], [13.037, 1.222, 1.057]]}}, "run_times": ["melt and quench on a learned NEP in LAMMPS, and an anneal on PET-MAD-S 1.6, 6 runs (100 atoms): 1,273 to 1,711 s each on 4 vCPUs (AMD EPYC).", "r²SCAN+rVV10 relaxation in VASP, 6 runs (100 atoms): 334 to 1,014 s each on 16 vCPUs (AMD EPYC, Intel Xeon).", "r²SCAN response to a field in VASP, 4 runs (100 atoms): 1,322 to 2,443 s each on 16 vCPUs (AMD EPYC, Intel Xeon).", "r²SCAN+rVV10 force constants in VASP, 4 runs (100 atoms): 430 to 487 s each on 16 vCPUs (AMD EPYC, Intel Xeon).", "r²SCAN+rVV10 elastic constants in VASP, 6 runs (100 atoms): 536 to 1,418 s each on 16 vCPUs (AMD EPYC, Intel Xeon).", "HSE06 levels in VASP, 4 runs (100 atoms): 95 to 155 s each on 16 vCPUs (AMD EPYC).", "r²SCAN optical spectrum in VASP, 4 runs (100 atoms): 508 to 577 s each on 16 vCPUs (AMD EPYC)."]}